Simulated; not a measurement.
{"formula": "AgRhSe2", "space_group": "R-3m", "property": "electric field gradients and quadrupole couplings", "method": {"name": "r²SCAN", "program": "dft", "known_error": "In our tests on 74 crystals, 83 quadrupole couplings of various elements lay typically 10% from the measured ones, and within 25% four times in five, though small ones can be far off."}, "notes": ["The gradients are for atoms at rest. Vzz is the tensor's principal value of largest size.", "The remaining notes are on the crystal's structure and ground state.", "r²SCAN puts Cu's and Ag's filled d levels too high, so such a compound's gap is typically 0.6 to 1.1 eV too narrow, and can close."], "values": {"sites": {"Ag": {"Vzz_1e21_V_per_m2": -18.6, "asymmetry": 0.0, "Vzz_axis": "along c (towards a neighbouring Se)"}, "Rh": {"Vzz_1e21_V_per_m2": 5.18, "asymmetry": 0.0}, "Se": {"Vzz_1e21_V_per_m2": 4.77, "asymmetry": 0.0}}}, "structure": {"cell": {"a": 3.705, "c": 22.538}, "sites": [["Ag", "3a", 0, 0, 0], ["Rh", "3b", 0, 0, 0.5], ["Se", "6c", 0, 0, 0.1105]], "relaxed_in": "r²SCAN", "starting_structure": "a calculated one from the Alexandria database"}, "ground_state": {"method": "r²SCAN", "program": "dft", "energy_above_hull_meV_per_atom": 30, "magnetic_order": "none"}, "notes_on_the_results": {"notes": ["By Löwdin's projections, Ag's d orbitals hold 9.85 electrons, and dxy + dx²−y² − (dxz + dyz)/2 − dz² is +0.11, with z along the axis of Vzz. These counts move charge from anions to cations, so they compare only between sites with like neighbours, and to about 0.03 electron. A positive imbalance makes Vzz more positive, but uneven p orbitals, which aren't counted, often outweigh it."]}, "run_times": {"this_property": ["r²SCAN single point with electric field gradients (4 atoms, 400 k-points): 6 s on 4 vCPUs (AMD EPYC).", "r²SCAN single point (4 atoms, 400 k-points): 6 s on 4 vCPUs (AMD EPYC).", "Together these used 48 vCPU-seconds."]}}